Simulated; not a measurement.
{"formula": "Y3RhAg2", "space_group": "Cmmm", "property": "optical response and colour of a metal", "method": {"name": "r²SCAN", "program": "dft", "known_error": "In our tests on 21 metals, its reflectance near 633 nm missed the measured one by 4 percentage points in the median, but by 19 to 28 in copper, TiN and AuAl₂, and in an earlier test by 38 in VN."}, "notes": ["The spectrum is that of independent particles, without local fields or spin–orbit coupling. The free electrons' damping isn't calculated, but taken as 0.1 eV. The transitions between bands are smeared by 0.1 eV, and their lifetimes, which would smooth peaks and dips, are left out.", "A reflectance is a flat surface's at normal incidence, and the colour is that of its mirror reflection in daylight. They and ε are means over polarisations. The film is free-standing and has that mean ε, and the sunlight is AM1.5G. The sphere is far smaller than the wavelength, and a value for a range is a mean over photon energy.", "r²SCAN puts the filled d bands of Ag too high, so any transitions from them begin too low, in a true metal by some tenths of an eV.", "The lowest plasmon is taken as the first energy at which ε₁ rises through zero with an ε₂ under 2, or under 5 if that zero is sharp. The strongest peak of energy loss can lie far higher. Over 8 eV ε₁ often grazes zero, so the plasmon can be many eV wide, and another zero could have counted. Its energy hasn't been tested against measurement."], "values": {"unscreened_plasma_energy_of_free_electrons_eV": 4.57, "least_unscreened_plasma_energy_over_polarisations_eV": 4.27, "polarisation_of_plasmon_and_onset": "along a", "lowest_plasmon_eV": 11.56, "interband_onset_eV": null, "reflectance_percent": {"450 nm": 37, "550 nm": 39, "633 nm": 52, "650 nm": 54}, "permittivity_at_633_nm": {"ε1": -4.0, "ε2": 7.5}, "interband_ε2": {"0.5 eV": 53, "0.75 eV": 24, "1 eV": 14, "1.25 eV": 12, "1.5 eV": 9.5, "2 eV": 7.1, "3 eV": 7.3, "5 eV": 8.9}, "plasmonic_quality_−ε1/ε2_at_633_nm": 0.53, "colour_CIELAB": {"L*": 71, "a*": 7, "b*": 6, "C*": 9}, "sunlight_absorbed_by_an_opaque_piece_percent": 40, "daylight_through_a_10_nm_film_percent": 49, "width_of_hyperbolic_range_eV": 0.0, "absorption_of_a_small_sphere_in_water_um2_per_um3": {"400 to 700 nm": 29, "700 to 1350 nm": 8.1}, "mean_interband_ε2_from_800_to_2500_nm": 19}, "structure": {"cell": {"a": 5.016, "b": 14.982, "c": 7.181}, "sites": [["Y", "4k", 0, 0, 0.2393], ["Y", "8n", 0, 0.3288, 0.2344], ["Rh", "4i", 0, 0.1654, 0], ["Ag", "2b", 0.5, 0, 0], ["Ag", "2c", 0.5, 0, 0.5], ["Ag", "4j", 0, 0.1661, 0.5]], "relaxed_in": "r²SCAN", "starting_structure": "a guess, made by putting other elements into another crystal's structure, and relaxing or resizing it with learned potentials"}, "ground_state": {"method": "r²SCAN", "program": "dft", "energy_above_hull_meV_per_atom": 6, "magnetic_order": "none"}, "notes_on_the_results": {"notes": ["The free electrons' plasma energy is 4.57 eV (4.7 along a, 4.3 along b and 4.7 along c). The plasmon is given for light polarised along a, where the crystal conducts best. That polarisation's ε₁ first rises through zero at 2.31 eV, but with an ε₂ of 7.5 that is too damped to count as a plasmon. The lowest zero that is sharp, or has little loss, is the plasmon at 11.56 eV.", "Up to 8 eV, the mean ε₂ of the transitions between bands has a local peak of 9.2 at 4.8 eV. For light polarised along a, the ε₂ of the transitions between bands is already over 1 at 0.3 eV, the lowest energy that is looked at, so no onset is given. A clear window, in which it stays under 1 just above the plasmon, is looked for only where the plasmon lies under 5 eV.", "At 633 nm, depending on the polarisation, it reflects 49% along a, 51% along b and 55% along c, a contrast of 6 points.", "The absorption of a small sphere of it in water has no strong, clear peak between 0.5 and 5 eV. The sphere's plasmon needs ε₁ near −3.5 and a small ε₂.", "From 2.30 eV to 2.62 eV, ε₁ is negative for one polarisation and positive for another, and that is the widest of several such stretches. But to count as hyperbolic it has to be larger in size than ε₂ in both, and no such range is 0.05 eV wide. Within that stretch it comes nearest at 2.49 eV, where ε is 0.48 + 7.8i along a, 0.73 + 8.1i along b and −0.68 + 7.2i along c."]}, "run_times": {"this_property": ["r²SCAN single point with independent-particle optics (12 atoms, 216 k-points, 108-point k-mesh for the optics, 207 bands, k·p interpolation between the k-points): 2.2 min on 4 vCPUs (AMD EPYC)."]}}